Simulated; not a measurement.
{"formula": "Ag3Zn8", "space_group": "C2/m", "property": "relaxed structure and formation energy", "method": {"name": "r²SCAN", "program": "dft", "known_error": "On alloys and other crystals with few anions or none in our tests, it missed measured formation enthalpies by 0.05 eV per atom and volumes by 1.5% on average. Its competing phases and elements may have used any of our builds. Put on one zero, their energies agreed within 0.13 meV per atom in nine of ten, but about one magnetic run in fifty ended in another state."}, "notes": ["A learned potential took the relaxation's first steps, and DFT finished it. No distortion of lower symmetry was looked for, except any that an order of spins or orbitals brings, so the crystal may be unstable against one.", "The hull is built from a list of measured and predicted phases of these elements, in the same method. Most of those were relaxed by a learned potential and then loosely by DFT, which in a few left the potential's cell as it was.", "In our tests the cohesive energies of 22 transition metals missed by 0.4 eV per atom on average, and a compound carries its elements' errors in proportion.", "The states at the Fermi level are averaged over about 0.1 eV.", "A label such as Ag1 counts that element's sites, in the structure's order.", "The formation energy is relative to fcc Ag and hcp Zn.", "Our list of phases has no other structure of this formula, so none was compared."], "values": {"formation_energy_eV_per_atom": -0.006, "energy_above_hull_meV_per_atom": 36, "cohesive_energy_eV_per_atom": 1.86, "band_gap_eV": 0.0, "states_at_fermi_level_per_eV_per_atom": 0.21, "unenhanced_sommerfeld_coefficient_mJ_per_K2_per_mol_of_atoms": 0.49, "density_g_per_cm3": 8.62, "volume_Å3_per_atom": 14.83, "magnetic_order": "none", "dimensions_of_bonding": 3, "is_polar": false, "nearest_neighbours_Å": {"Ag–Zn": 2.72, "Zn–Zn": 2.72}, "neighbours": {"Ag1": "12 Zn (4 at 2.74, 6 at 2.75 and 2 at 2.78 Å) [cuboctahedron]", "Ag2": "11 Zn at 2.72 to 2.79 Å and 1 Ag at 2.87 Å [cuboctahedron]", "Zn1": "4 Ag (2 at 2.74, 1 at 2.76 and 1 at 2.78 Å) and 8 Zn at 2.74 to 2.77 Å [cuboctahedron]", "Zn2": "8 Zn at 2.72 to 2.78 Å and 4 Ag at 2.75 Å [cuboctahedron]", "Zn3": "7 Zn (4 at 2.74, 2 at 2.77 and 1 at 2.81 Å) and 5 Ag (1 at 2.76, 2 at 2.78 and 2 at 2.79 Å) [cuboctahedron]", "Zn4": "4 Ag (2 at 2.72 and 2 at 2.74 Å) and 8 Zn at 2.75 to 2.78 Å [cuboctahedron]"}, "lowest_mixture_of_other_formulas": [{"formula": "AgZn2", "space_group": "Fd-3m", "share_of_atoms": 0.636, "formation_energy_eV_per_atom": -0.048, "structure_is_by_analogy": true}, {"formula": "AgZn5", "space_group": "P-62m", "share_of_atoms": 0.364, "formation_energy_eV_per_atom": -0.032, "structure_is_from": "OQMD"}], "energy_above_that_mixture_meV_per_atom": 36}, "structure": {"cell": {"a": 8.761, "b": 3.87, "c": 9.947, "beta": 104.67}, "sites": [["Ag", "2a", 0, 0, 0], ["Ag", "4i", 0.0918, 0, 0.6416], ["Zn", "4i", 0.1838, 0, 0.2727], ["Zn", "4i", 0.2733, 0, 0.9113], ["Zn", "4i", 0.3613, 0, 0.5461], ["Zn", "4i", 0.4566, 0, 0.1821]], "relaxed_in": "r²SCAN", "before_relaxation": {"source": "a calculated one from the Alexandria database", "space_group": "C2/m", "cell": {"a": 9.042, "b": 3.744, "c": 10.441, "beta": 103.28}, "sites": [["Ag", "2a", 0, 0, 0], ["Ag", "4i", 0.0931, 0, 0.6392], ["Zn", "4i", 0.1809, 0, 0.2711], ["Zn", "4i", 0.2719, 0, 0.9097], ["Zn", "4i", 0.3625, 0, 0.5476], ["Zn", "4i", 0.4559, 0, 0.1823]]}}, "notes_on_the_results": {"notes": ["No lower state came from starting with parallel spins."]}, "run_times": {"relaxation_and_ground_state": ["The learned potential PET-MAD, first guess at the structure, which DFT may not use (11 atoms): 16 s on 4 vCPUs (AMD EPYC).", "r²SCAN single point, 2 runs (11 atoms): 11 s (200 k-points, light settings) and 15 s (80 k-points, spin-polarised) on 4 vCPUs (AMD EPYC).", "r²SCAN single point, 3 runs (11 atoms): from 7 s (200 k-points, spin-polarised, light settings) to 10 s (540 k-points) on 16 vCPUs (AMD EPYC), summing to 25 s.", "r²SCAN relaxation, 3 runs (11 atoms): from 12 s (288 k-points, 2 steps) to 24 s (288 k-points, 10 steps) on 16 vCPUs (AMD EPYC), summing to 54 s.", "r²SCAN single point with band energies (11 atoms, 300 k-points, bands at 390 k-points): 20 s on 16 vCPUs (AMD EPYC).", "Together these used 29 vCPU-minutes."]}}